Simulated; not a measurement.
{"formula": "LiSrTa2O6(OH)", "space_group": "Ama2", "property": "spin–orbit splittings at the band edges", "method": {"name": "r²SCAN with spin–orbit coupling", "program": "dft", "known_error": "In our tests on 11 semiconductors with no atom heavier than tellurium, r²SCAN's split-off energies were typically 5% under the measured ones (in Carrier and Wei, arXiv:cond-mat/0403409), while its gaps are usually too narrow, and its spin splittings have had only one test against measurement (Sakano et al., arXiv:1205.3005)."}, "notes": ["The bands, and so the gap, were made self-consistent with spin–orbit coupling, with no atom moved.", "Coordinates of k are in the reciprocal axes of the conventional cell.", "The remaining notes are on the crystal's structure and ground state.", "The gap in r²SCAN is typically 20 to 30% too narrow, by our tests."], "values": {"r²SCAN_gap_without_the_coupling_eV": 2.93, "r²SCAN_gap_with_the_coupling_eV": 2.91, "valence_top_at": "zone-boundary point k = (0, 0, 1)", "conduction_bottom_at": "Γ", "valence_spin_splitting_meV": 0, "valence_spin_splitting_coefficient_α_eV_Å": "under 0.05", "conduction_spin_splitting_meV": 0, "conduction_spin_splitting_coefficient_α_eV_Å": "under 0.05"}, "structure": {"cell": {"a": 5.562, "b": 5.531, "c": 18.736}, "sites": [["Li", "4a", 0, 0, 0], ["Sr", "4b", 0.25, 0.2483, 0.2437], ["Ta", "4b", 0.25, 0.2489, 0.6316], ["Ta", "4b", 0.25, 0.2478, 0.8587], ["O", "4a", 0, 0, 0.1239], ["O", "4a", 0, 0, 0.346], ["O", "4a", 0, 0, 0.6433], ["O", "4a", 0, 0, 0.8323], ["O", "4b", 0.25, 0.2054, 0.9539], ["O", "4b", 0.25, 0.2311, 0.5242], ["O", "4b", 0.25, 0.2863, 0.7351], ["H", "4b", 0.25, 0.0777, 0.4992]], "relaxed_in": "r²SCAN", "starting_structure": "a calculated one from the Materials Cloud three-dimensional crystals database, as copied in the data set Massive Atomic Diversity"}, "ground_state": {"method": "r²SCAN", "program": "dft", "energy_above_hull_meV_per_atom": 19, "magnetic_order": "none"}, "notes_on_the_results": {"notes": ["Without the coupling, neither edge is a threefold level that lies clear of the other bands, so no split-off energy is given.", "Spins at the valence edge: the band's two branches lie within 1 meV of each other. Near the zone-boundary point k = (0, 0, 1) they have no splitting that is linear in k, or one with a coefficient under 0.05 eV Å. The fit gives about 0.022, which is too small to be resolved here.", "Spins at the conduction edge: the band's two branches lie within 1 meV of each other. Near Γ they have no splitting that is linear in k, or one with a coefficient under 0.05 eV Å. The fit gives about 0.020, which is too small to be resolved here."]}, "run_times": {"this_property": ["r²SCAN+SOC single point with band energies (24 atoms, 36 k-points, with a search for the band edges over many further k-points): 88 s on 16 vCPUs (AMD EPYC)."]}}